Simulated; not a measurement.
{"formula": "TiAu", "space_group": "P4/nmm", "property": "an error bar on a formation energy", "method": {"name": "BEEF-vdW's ensemble, starting from the crystal as relaxed in r²SCAN", "program": "VASP 6.6.1", "settings": {"compare": "elements"}, "run_in": "BEEF-vdW", "as_run": ["Energies in BEEF-vdW, by VASP. Each spread is one standard deviation over its ensemble of functionals, with the structures and densities held.", "The crystal was relaxed again in BEEF-vdW, without spin, as its ground state had no moments, and its volume grew by 3.5%."], "by_quantity": ["formation energy: BEEF-vdW, with its ensemble's spread"], "in_general": "The crystal, its elements and competing phases are relaxed in BEEF-vdW, which has an ensemble of variants (Wellendorff et al., 2012). All variants are GGAs with the same dispersion, so their spread misses shared errors. Of our 124 nonmagnetic compounds, 65% had a measured enthalpy within one spread. BEEF-vdW's formation enthalpies averaged 0.18 eV per atom too shallow for insulators, 0.12 for carbides, nitrides and borides, and about right for intermetallics. VASP gives the energies, their parts, forces and stresses, and ASE makes the ensemble's members from the parts. Our own scripts step the structures to their minima, take differences between phases, and work out the members' spread and shares."}, "notes": ["Energies in BEEF-vdW, by VASP. Each spread is one standard deviation over its ensemble of functionals, with the structures and densities held.", "It wasn't set against any competing phase."], "structure": {"origin_choice": 2, "cell": {"a": 3.326, "c": 6.085}, "sites": [["Ti", "2c", 0.25, 0.25, 0.136], ["Au", "2c", 0.25, 0.25, 0.6395]], "relaxed_in": "r²SCAN", "starting_structure": "a calculated one from the Materials Project"}, "values": {"formation_energy_in_BEEF-vdW_in_eV_per_atom": -0.378, "spread_of_the_formation_energy_over_BEEF-vdW's_ensemble_in_eV_per_atom": 0.134}, "notes_on_the_results": {"notes": ["The crystal was relaxed again in BEEF-vdW, without spin, as its ground state had no moments, and its volume grew by 3.5%.", "Formation energy: −0.378 eV per atom, with a spread of 0.134, from hcp Ti (space group P6_3/mmc) and fcc Au (space group Fm-3m)."], "on_the_method": {"uncertainty_of_the_calculation": {"formation energy": "0.13 eV per atom"}}}, "run_times": {"this_calculation": ["VASP, BEEF-vdW single point (4 atoms, 64 k-points, light settings): 31 s on 16 vCPUs (AMD EPYC).", "The learned potential PET-OMat, finite-difference Hessian to precondition DFT's relaxation, 2 runs (4 atoms): 8 to 11 s each on 4 vCPUs (AMD EPYC).", "VASP, BEEF-vdW relaxation, 2 runs (4 atoms): 2.3 min (294 k-points, 4 steps) and 3.1 min (1,452 k-points, 3 steps) on 16 vCPUs (AMD EPYC).", "VASP, BEEF-vdW single point with its error ensemble, 3 runs: from 13 s (1 atom, 18×18×18 k-mesh) to 73 s (4 atoms, 1,452 k-points) on 16 vCPUs (AMD EPYC), summing to 1.9 min.", "Together these used 2.1 vCPU-hours."]}}